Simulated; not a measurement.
{"formula": "YCr2C2", "space_group": "Fddd", "property": "electric field gradients and quadrupole couplings", "method": {"name": "r²SCAN", "program": "dft", "known_error": "In our tests on 74 crystals, none a known magnet or with a U, 83 quadrupole couplings lay typically 10% from the measured ones, but small ones can be far off, and in four salts with nearly degenerate d orbitals Fe's Mössbauer splittings were mostly 1.6 to 3 times too large."}, "notes": ["The gradients are for atoms at rest. Vzz is the tensor's principal value of largest size. A coupling is the size of eQVzz/h, for the isotope's tabulated quadrupole moment Q (Stone, IAEA, INDC(NDS)-0833, 2021).", "The gradients are those of the magnetic state, whose order, uneven filling of the orbitals or slight distortion can give a site a gradient or an asymmetry that the structure's symmetry forbids. Where it makes a site's atoms differ, the largest is given. An NQR line leaves out the hyperfine field of that order, which would split it.", "The remaining notes are on the crystal's structure and ground state.", "r²SCAN puts the magnetic metals Cr, Fe and Co too low in energy beside many of their compounds, so one that has been made can seem unstable, most of all where that element is among its competing phases.", "r²SCAN can give a metal moments that are too large, or that the real one lacks, and can choose the wrong order."], "caution": "Some of these results are doubtful; see the notes after them.", "structure": {"origin_choice": 2, "cell": {"a": 6.462, "b": 8.605, "c": 8.746}, "sites": [["Y", "8a", 0.125, 0.125, 0.125], ["Cr", "16g", 0.125, 0.125, 0.4919], ["C", "16f", 0.125, 0.4194, 0.125]], "relaxed_in": "r²SCAN", "starting_structure": "a guess, made by putting other elements into a structure that a learned potential had relaxed, and scaling its cell"}, "values": {"sites": {"Y": {"Vzz_1e21_V_per_m2": -7.5, "asymmetry": 0.23}, "Cr": {"Vzz_1e21_V_per_m2": 1.94, "asymmetry": 0.91, "Vzz_axis": "at 72° to its shortest bond (to C)", "isotope": "53Cr", "quadrupole_coupling_size_MHz": 7.03, "highest_NQR_line_MHz": 3.97}, "C": {"Vzz_1e21_V_per_m2": -1.85, "asymmetry": 0.59}}}, "ground_state": {"method": "r²SCAN", "program": "dft", "energy_above_hull_meV_per_atom": 48, "magnetic_order": "antiferromagnetic"}, "notes_on_the_results": {"notes": ["By Löwdin's projections, Cr's d orbitals hold 5.04 electrons, and dxy + dx²−y² − (dxz + dyz)/2 − dz² is −0.13, with z along the axis of Vzz. These counts move charge from anions to cations, so they compare only between sites with like neighbours, and to about 0.03 electron. A positive imbalance makes Vzz more positive, but uneven p orbitals, which aren't counted, often outweigh it.", "At Y and C, a coarser mesh of k-points may change the gradient by up to a quarter, or by 0.04 × 10²¹ V/m² where it is small.", "Where the asymmetry is near 1, Vzz's sign and axis say little."]}, "run_times": {"this_property": ["r²SCAN single point with electric field gradients, 2 runs (10 atoms, spin-polarised): 73 s (1,536 k-points) and 1.9 min (15×15×15 k-mesh) on 16 vCPUs (AMD EPYC).", "r²SCAN single point (10 atoms, 9×9×9 k-mesh, spin-polarised): 33 s on 16 vCPUs (AMD EPYC).", "Together these used 59 vCPU-minutes."]}}